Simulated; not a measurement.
{"formula": "Cu2SnS3", "space_group": "Cc", "property": "Raman spectrum", "method": {"name": "harmonic modes at Γ, from force constants by perturbation theory in r²SCAN", "program": "The DFT code, with our own scripts for the modes and their symmetries", "known_error": "In our tests on 8 metals, half of 23 measured Raman lines were met within 2.1%, but three were 13 to 15% off."}, "notes": ["Only a few kinds of bond are examined in naming a mode's motion, so it may also stretch others.", "The lines' areas aren't calculated.", "The k-points can move a metal's low modes far: in our tests a denser mesh raised one by half in one metal, and made a large imaginary one real in another.", "The values leave out spin–orbit coupling.", "The remaining notes are on the crystal's structure and ground state.", "r²SCAN puts Cu's and Ag's filled d levels too high, so such a compound's gap is typically 0.6 to 1.1 eV too narrow, and can close."], "caution": "Some of these results are doubtful; see the notes after them.", "values": {"lines_allowed_by_symmetry": 33, "strongest_line_cm-1": null, "strongest_line_percent_of_area": null, "strongest_line_efficiency_1e-9_per_cm_per_sr": null, "total_efficiency_1e-9_per_cm_per_sr": null, "lines": [{"frequency_cm-1": 57, "symmetry": "A″", "kinetic_energy_and_motion": "Cu 50%, Sn 30%, S 20%"}, {"frequency_cm-1": 59, "symmetry": "A′", "kinetic_energy_and_motion": "Cu 52%, Sn 28%, S 20%"}, {"frequency_cm-1": 67, "symmetry": "A′", "kinetic_energy_and_motion": "Cu 77%, S 18%"}, {"frequency_cm-1": 74, "symmetry": "A″", "kinetic_energy_and_motion": "Cu 63%, Sn 21%, S 16%"}, {"frequency_cm-1": 77, "symmetry": "A′", "kinetic_energy_and_motion": "Cu 50%, Sn 35%, S 15%"}, {"frequency_cm-1": 81, "symmetry": "A″", "kinetic_energy_and_motion": "Cu 66%, Sn 21%"}, {"frequency_cm-1": 88, "symmetry": "A′", "kinetic_energy_and_motion": "Cu 64%, Sn 26%"}, {"frequency_cm-1": 90, "symmetry": "A″", "kinetic_energy_and_motion": "Cu 68%, Sn 23%"}, {"frequency_cm-1": 95, "symmetry": "A″", "kinetic_energy_and_motion": "Cu 53%, Sn 35%"}, {"frequency_cm-1": 95, "symmetry": "A′", "kinetic_energy_and_motion": "Cu 56%, Sn 33%"}, {"frequency_cm-1": 127, "symmetry": "A′", "kinetic_energy_and_motion": "Cu 70%, Sn 25%"}, {"frequency_cm-1": 132, "symmetry": "A″", "kinetic_energy_and_motion": "Cu 48%, Sn 44%"}, {"frequency_cm-1": 143, "symmetry": "A′", "kinetic_energy_and_motion": "Cu 81%"}, {"frequency_cm-1": 144, "symmetry": "A″", "kinetic_energy_and_motion": "Cu 89%"}, {"frequency_cm-1": 146, "symmetry": "A″", "kinetic_energy_and_motion": "Cu 75%, Sn 21%"}, {"frequency_cm-1": 224, "symmetry": "A′", "kinetic_energy_and_motion": "S 80%; stretches Cu–S"}, {"frequency_cm-1": 225, "symmetry": "A″", "kinetic_energy_and_motion": "S 81%; stretches Cu–S"}, {"frequency_cm-1": 233, "symmetry": "A′", "kinetic_energy_and_motion": "S 73%, Cu 24%; stretches Cu–S"}, {"frequency_cm-1": 245, "symmetry": "A″", "kinetic_energy_and_motion": "S 78%, Cu 16%; stretches Cu–S"}, {"frequency_cm-1": 250, "symmetry": "A′", "kinetic_energy_and_motion": "S 80%, Cu 16%; stretches Cu–S"}, {"frequency_cm-1": 267, "symmetry": "A′", "kinetic_energy_and_motion": "S 82%; stretches Cu–S"}, {"frequency_cm-1": 274, "symmetry": "A″", "kinetic_energy_and_motion": "S 87%; stretches Cu–S"}, {"frequency_cm-1": 276, "symmetry": "A′", "kinetic_energy_and_motion": "S 97%; stretches Cu–S"}, {"frequency_cm-1": 276, "symmetry": "A″", "kinetic_energy_and_motion": "S 95%; stretches Cu–S"}, {"frequency_cm-1": 280, "symmetry": "A″", "kinetic_energy_and_motion": "S 91%; stretches Sn–S and Cu–S"}, {"frequency_cm-1": 282, "symmetry": "A′", "kinetic_energy_and_motion": "S 92%; stretches Cu–S and Sn–S"}, {"frequency_cm-1": 292, "symmetry": "A′", "kinetic_energy_and_motion": "S 89%; stretches Sn–S"}, {"frequency_cm-1": 296, "symmetry": "A″", "kinetic_energy_and_motion": "S 87%; stretches Sn–S and Cu–S"}, {"frequency_cm-1": 305, "symmetry": "A″", "kinetic_energy_and_motion": "S 98%; stretches Cu–S"}, {"frequency_cm-1": 332, "symmetry": "A′", "kinetic_energy_and_motion": "S 87%; stretches Sn–S"}, {"frequency_cm-1": 334, "symmetry": "A″", "kinetic_energy_and_motion": "S 88%; stretches Sn–S"}, {"frequency_cm-1": 351, "symmetry": "A′", "kinetic_energy_and_motion": "S 80%, Sn 19%; stretches Sn–S"}, {"frequency_cm-1": 354, "symmetry": "A″", "kinetic_energy_and_motion": "S 81%, Sn 19%; stretches Sn–S"}], "optical_modes_by_where_symmetry_allows_them": {"Raman and infrared": "16A′ + 17A″"}}, "structure": {"cell": {"a": 6.642, "b": 11.502, "c": 6.665, "beta": 109.64}, "sites": [["Cu", "4a", 0, 0.0819, 0], ["Cu", "4a", 0.0098, 0.2477, 0.4995], ["Sn", "4a", 0.0211, 0.4072, 0.0168], ["S", "4a", 0.371, 0.0904, 0.1171], ["S", "4a", 0.3756, 0.2606, 0.6352], ["S", "4a", 0.4062, 0.4155, 0.1353]], "relaxed_in": "r²SCAN", "starting_structure": "a measured one from the Crystallography Open Database"}, "ground_state": {"method": "r²SCAN", "program": "dft", "energy_above_hull_meV_per_atom": 19, "magnetic_order": "none"}, "notes_on_the_results": {"notes": ["In r²SCAN the crystal has no gap, so any laser would be in resonance.", "A separate calculation of its harmonic spectrum, by frozen waves, found no imaginary mode at its own wavevectors."]}, "run_times": {"this_property": ["r²SCAN DFPT Γ-point phonons with their ground state (12 atoms, 448 k-points): 3.1 h on 16 vCPUs (Intel Xeon)."]}}